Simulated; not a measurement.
{"formula": "HfTi7N8", "space_group": "Fm-3m", "property": "core-level shift in X-ray photoemission", "of": {"line": "Ti 2p", "reference": "titanium, in space group 194"}, "method": {"name": "r²SCAN without spin–orbit coupling, with a core electron lifted to the Fermi level on one atom in a supercell of 64 atoms, and the valence electrons relaxed (ΔSCF). Our own script subtracts the reference crystal's result", "program": "VASP 6.6.1", "known_error": "In our tests on 43 lines of metals it missed the measured shifts by 0.3 eV on average, and Pd's and Pt's in intermetallics were about 0.6 too high."}, "notes": ["The sites of Ti are numbered as the structure lists them, and a value without a site is the mean over its atoms.", "A positive shift is a higher binding energy than the reference's. The initial-state part is from the level's depth in the ground state, and the screening part is positive where the hole is screened less well than in the reference. Satellites, vibrations and surfaces are left out.", "The level's depth is from the crystal's own cell, and the screening part from two runs of the supercell with the same settings, with the hole and without. There the hole's atom is a species of its own, and the others may have softer PAW files.", "The reference was calculated at its measured structure."], "structure": {"cell": {"a": 8.554}, "sites": [["Hf", "4a", 0, 0, 0], ["Ti", "4b", 0.5, 0.5, 0.5], ["Ti", "24d", 0, 0.25, 0.25], ["N", "8c", 0.25, 0.25, 0.25], ["N", "24e", 0.254, 0, 0]], "relaxed_in": "r²SCAN", "starting_structure": "an ordered model of a disordered alloy, made by putting other elements into a structure from the Materials Project or the Crystallography Open Database and relaxing it with the learned potential PET-OMat"}, "values": {"binding_energy_from_the_fermi_level_eV": 454.77, "binding_energy_shift_eV": 0.97, "initial_state_part_eV": 1.11, "screening_part_eV": -0.14, "binding_energy_from_the_fermi_level_by_site_eV": {"Ti1": 454.78, "Ti2": 454.77}, "binding_energy_shift_by_site_eV": {"Ti1": 0.98, "Ti2": 0.97}, "initial_state_part_by_site_eV": {"Ti1": 1.03, "Ti2": 1.12}, "screening_part_by_site_eV": {"Ti1": -0.05, "Ti2": -0.15}, "counted_from": "the Fermi level", "reference_counted_from": "the Fermi level"}, "ground_state": {"method": "r²SCAN", "program": "our DFT code", "energy_above_hull_meV_per_atom": 19, "magnetic_order": "none"}, "run_times": {"this_property": ["VASP, r²SCAN ground state with its core levels, 2 runs: 37 s (2 atoms, 6,776 k-points) and 92 s (16 atoms, 8×8×8 k-mesh) on 16 vCPUs (AMD EPYC).", "VASP, r²SCAN ΔSCF core-level binding energy from a ground state and a core-hole run, 3 runs: from 7.6 min to 23 min (both of those: 64 atoms, 54 k-points) on 16 vCPUs, summing to 39 min.", "Together these used 11 vCPU-hours.", "Its runs, timed or not, include those on its reference."]}}